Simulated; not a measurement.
{"formula": "VFeP", "space_group": "Pnma", "property": "magnetic moments under pressure", "method": {"name": "r²SCAN, from cells of slightly less and more volume with the shape and atoms relaxed, at 0 K", "program": "dft", "known_error": "In our tests of r²SCAN on three strongly magnetic metals, the net moment's fall with pressure was within 12% of the measured one in two of them, but three times too small in YFe₂, and in 29 crystals whose d ln m/d ln V was 1 or more, another meta-GGA found no magnetic order in half, and typically differed by a factor of two in the rest."}, "caution": "The crystal's structure or ground state is in some doubt; see the notes after the results.", "values": {"log_moment_slope_with_log_volume": 11.9, "hydrostatic_bulk_modulus_GPa": 222}, "structure": {"cell": {"a": 5.856, "b": 3.486, "c": 6.623}, "sites": [["V", "4c", 0.0234, 0.25, 0.1761], ["Fe", "4c", 0.1428, 0.25, 0.5628], ["P", "4c", 0.2707, 0.25, 0.8782]], "relaxed_in": "r²SCAN", "starting_structure": "a calculated one from the Materials Project"}, "ground_state": {"method": "r²SCAN", "program": "dft", "energy_above_hull_meV_per_atom": 0, "magnetic_order": "antiferromagnetic"}, "notes_on_the_results": {"notes": ["With 2% less and more volume (steps of 0.02 in ln V), and the shape and atoms relaxed, in the same magnetic order, the pressure changes by +4.63 and −4.23 GPa, which is a bulk modulus of 222 GPa. Each 1% of volume changes a by 0.29%, b by 0.46% and c by 0.25%.", "The integral of the spin density's size, which is 0.37 μB per atom, changes by −26.97% when squeezed and by +20.68% when stretched, so d ln m/d ln V is 11.91.", "The remaining notes are on the crystal's structure and ground state.", "Learned potentials relaxed some other structures of this formula and put them higher, and DFT didn't calculate them, so one may still be lower.", "DFT often gives a metal weak moments that the real one lacks, so this one's may not be real."]}, "run_times": {"this_property": ["r²SCAN relaxation in a fixed cell, 7 runs (12 atoms, 600 k-points, spin-polarised): from 35 s (1 step) to 93 s (4 steps) on 16 vCPUs (AMD EPYC), summing to 7.0 min."]}}